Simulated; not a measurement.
{"formula": "BaSrMgSi2O7", "space_group": "P2_1", "property": "effective masses", "method": {"name": "r²SCAN without spin–orbit coupling or phonons, as the bare bands' conductivity masses, averaged over each edge's carriers at 300 K", "program": "The DFT code and BoltzTraP2 26.3.1", "known_error": "We have no test on bands as narrow as its holes', whose masses depend strongly on the functional, and whose real carriers often hop as small polarons, while in our tests the electrons' masses of 12 semiconductors were 8% off HSE06's."}, "notes": ["A carrier's mass is the harmonic mean over directions.", "The distance to the next band is the least at one k-point, among the states within 0.1 eV of the edge.", "Coordinates of k are in the reciprocal axes of the conventional cell.", "The remaining notes are on the crystal's structure and ground state.", "The gap in r²SCAN is typically 20 to 30% too narrow, by our tests."], "structure": {"cell": {"a": 5.275, "b": 8.122, "c": 8.126, "beta": 90.91}, "sites": [["Ba", "2a", 0.0131, 0, 0.0881], ["Sr", "2a", 0.0042, 0.6662, 0.4162], ["Mg", "2a", 0.4979, 0.8335, 0.747], ["Si", "2a", 0.4446, 0.4708, 0.6016], ["Si", "2a", 0.4562, 0.1952, 0.8767], ["O", "2a", 0.2397, 0.6911, 0.1273], ["O", "2a", 0.2513, 0.9727, 0.4045], ["O", "2a", 0.2953, 0.4111, 0.4347], ["O", "2a", 0.3109, 0.0274, 0.8189], ["O", "2a", 0.3122, 0.642, 0.6613], ["O", "2a", 0.3357, 0.2551, 0.0503], ["O", "2a", 0.3492, 0.3333, 0.7404]], "relaxed_in": "r²SCAN", "starting_structure": "a calculated one from the Materials Project"}, "values": {"electron_mass_mₑ": 0.47, "electron_masses_by_direction_mₑ": {"along b": 0.45, "at 5° from the normal to the ab plane": 0.46, "at 5° from a": 0.51}, "electron_density_of_states_mass_mₑ": 0.47, "effective_density_of_conduction_states_at_300_K_per_cm3": 8e+18, "conduction_bottom_at": "Γ", "distance_to_the_next_conduction_band_eV": 1.05, "hole_mass_mₑ": 6.3, "hole_masses_by_direction_mₑ": {"along a": 2.5, "along b": 23, "along c": 33}, "hole_density_of_states_mass_mₑ": 9.9, "effective_density_of_valence_states_at_300_K_per_cm3": 7.8e+20, "valence_top_at": "zone-boundary point k = (0.5, 0, −0.5)", "distance_to_the_next_valence_band_eV": 0.0}, "ground_state": {"method": "r²SCAN", "program": "dft", "energy_above_hull_meV_per_atom": 1, "magnetic_order": "none"}, "run_times": {"this_property": ["r²SCAN single point with band energies, 6 runs (24 atoms, 24 k-points): from 15 s (bands at 36 k-points) to 44 s (bands at 320 k-points) on 16 vCPUs (AMD EPYC), summing to 3.2 min.", "BoltzTraP2, band interpolation and Boltzmann transport (24 atoms, 9 bands, 485 irreducible k-points): 27 s on 4 vCPUs (Intel Xeon).", "Together these used 54 vCPU-minutes."]}}